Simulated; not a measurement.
{"formula": "KYbW2O8", "space_group": "P-1", "property": "relaxed structure and ground state", "method": {"name": "RPBE", "program": "dft", "in_general": "The crystal is relaxed with density functional theory in a plane-wave PAW code, using RPBE, a GGA functional, with spin. DFT starts from a learned potential's guess (PET-MAD or PET-OMat) where that lies near the starting structure, and from the starting structure too where the guess goes far. A few collinear magnetic orders are tried wherever a moment survives, and the relaxation keeps the starting symmetry unless such an order lowers it. All this is at 0 K, for perfectly ordered crystals, without zero-point energy, spin–orbit coupling, a Hubbard U or long-range dispersion forces.", "caveats": ["The ground state's runs didn't search the filling of the open d or f shell, so a state of lower energy, perhaps with a gap, may have been missed."]}, "notes": ["The crystal began in space group C2/c with 24 atoms in the primitive cell, and lost some of that symmetry.", "Yb's 4f electrons are in the valence. Functionals often place such levels poorly, and we haven't tested RPBE on them."], "caution": "Some of these results are doubtful; see the notes after them.", "structure": {"cell": {"a": 7.494, "b": 7.818, "c": 7.829, "alpha": 60.83, "beta": 86.99, "gamma": 61.38}, "sites": [["K", "2i", 0.2032, 0.2469, 0.3033], ["Yb", "2i", 0.25, 0.7345, 0.2979], ["W", "2i", 0.2946, 0.2327, 0.8145], ["W", "2i", 0.3046, 0.7366, 0.8074], ["O", "2i", 0.0377, 0.3038, 0.725], ["O", "2i", 0.0443, 0.8933, 0.8354], ["O", "2i", 0.2258, 0.4352, 0.8879], ["O", "2i", 0.2454, 0.7854, 0.56], ["O", "2i", 0.3706, 0.9641, 0.0843], ["O", "2i", 0.3741, 0.373, 0.5799], ["O", "2i", 0.3852, 0.9384, 0.7398], ["O", "2i", 0.4007, 0.5483, 0.1171]], "relaxed_in": "RPBE", "starting_structure": "a calculated one from the Materials Project", "before_relaxation": {"space_group": "C2/c", "cell": {"a": 11.215, "b": 10.847, "c": 7.488, "beta": 131.01}, "sites": [["K", "4e", 0, 0.2136, 0.25], ["Yb", "4e", 0, 0.7749, 0.25], ["W", "8f", 0.1947, 0.4967, 0.7015], ["O", "8f", 0.01, 0.3902, 0.961], ["O", "8f", 0.1493, 0.1068, 0.7021], ["O", "8f", 0.1848, 0.4412, 0.4371], ["O", "8f", 0.1944, 0.1422, 0.1247]]}}, "values": {"volume_Å3_per_atom": 14.24, "density_g_per_cm3": 6.88, "formation_energy_eV_per_atom": -2.252, "band_gap_eV": 0.0, "magnetic_order": "ferromagnetic", "net_spin_moment_μB_per_formula_unit": 1.0, "largest_atomic_spin_moment_μB": 0.8}, "notes_on_the_results": {"notes": ["Relaxed KYbW₂O₈: space group P-1, 24 atoms in the primitive cell, 14.24 Å³ per atom, 6.88 g/cm³", "Neighbours: K has 12 O at 2.80 to 3.62 Å [1 more O at 3.95 Å]. Yb has 7 O at 2.27 to 2.60 Å [1 more O at 3.38 Å]. W1 has 6 O (5 at 1.78 to 2.15 and 1 at 2.42 Å) [WO₆ octahedron, uneven bonds, angles 72 to 104°]. W2 has 6 O (3 at 1.79 to 1.82, 2 at 2.06 to 2.08 and 1 at 2.48 Å) [WO₆ octahedron, uneven bonds, angles 73 to 102°]. O1 and O2 have 1 W at 1.80 to 1.81 Å, 1 Yb at 2.34 to 2.36 Å and 1 K at 2.98 to 3.02 Å. O3 and O7 have 2 W (1 at 1.78 to 1.79 and 1 at 2.42 to 2.48 Å) (133 to 135° apart) and 2 K at 2.80 to 2.94 Å. O4 has 1 W at 1.82 Å, 1 Yb at 2.27 Å and 2 K at 3.01 and 3.56 Å. O5 and O8 have 2 W at 1.96 to 2.15 Å, 1 Yb at 2.30 to 2.38 Å and 1 K at 3.10 to 3.20 Å. O6 has 1 W at 1.87 Å, 2 Yb at 2.31 and 2.60 Å and 1 K at 3.30 Å. The shortest W–W distance is 3.32 Å, Yb–W 3.58 Å, K–W 3.67 Å, Yb–Yb 3.78 Å and K–Yb 3.87 Å.", "DFT ends in this structure both from the starting structure and from a learned potential's guess.", "Formation energy: −2.252 eV per atom, from bcc K (space group Im-3m), fcc Yb (space group Fm-3m), bcc W (space group Im-3m) and O₂ molecules.", "Magnetism: undecided, since the lowest states are too close to rank with confidence. One has opposed spins and no net moment, and the results here are for another, which is ferromagnetic, with a net moment of 1.00 μB per formula unit (μ₀M = 0.068 T). The moments within atomic spheres, whose radii are about 0.4 of each atom's shortest bond and so grow with it, are Yb 0.80, O5 0.03, O8 0.04, O6 0.05 μB.", "This is the lowest state found from 13 collinear starts. On the structure to which parallel spins first relaxed, rougher runs with fewer k-points give the states these energies in meV per Yb, by the share of Yb–Yb pairs that are opposed: none at 4.20 Å and half at 6.12 Å, −0.9; half at 4.20 Å and all at 6.12 Å, 0.0; parallel, 0; all at 4.20 Å and none at 6.12 Å, +0.5. With each relaxed and with the full k-points, the best other state lies 2.6 meV per Yb higher. The list leaves out further states, from +0.6 up.", "Parallel spins gain 38 meV per Yb by a distortion that changes the crystal's symmetry, to which an opposed order led, and the comparison allows for that. Much of that gain may come from another filling of the f orbitals, and not from the atoms' moves.", "Band gap (RPBE): none, or under 0.05 eV. Its Fermi level lies about 0.2 eV below a gap of about 3.3 eV, with 2 holes between them for every 24 atoms. The density of states at the Fermi level, averaged over about 0.1 eV, is 0.48 per eV per atom. Its spin polarisation is 99%, in favour of the minority spin. It is a half-metal: the majority spin has a gap of 3.72 eV, with the Fermi level 0.18 eV above the gap's lower edge."]}, "run_times": {"this_calculation": ["The learned potential PET-MAD, first guess at the structure, which DFT may not use (24 atoms): 14 s on 4 vCPUs (AMD EPYC).", "RPBE single point, 3 runs (24 atoms): from 10 s (60 k-points, light settings) to 61 s (3×3×3 k-mesh, spin-polarised) on 4 vCPUs, summing to 2.0 min.", "RPBE single point, 23 runs (spin-polarised): from 21 s (24 atoms, 4×4×4 k-mesh, light settings) to 17 min (48 atoms, 32 k-points, light settings) on 16 vCPUs, summing to 78 min.", "RPBE relaxation, 3 runs (24 atoms, spin-polarised): from 4.3 min (5×5×5 k-mesh, 15 steps) to 13 min (48 k-points, 18 steps) on 16 vCPUs, summing to 24 min.", "RPBE relaxation (48 atoms, 75 k-points, spin-polarised, 21 steps): 2.4 h on 32 vCPUs (Intel Xeon).", "RPBE relaxation, with its SCF unconverged (48 atoms, 75 k-points, spin-polarised): 7.2 min on 16 vCPUs (Intel Xeon).", "RPBE single point with band energies, 3 runs (24 atoms, 7×7×7 k-mesh, spin-polarised): from 5.4 min (bands at 212 k-points) to 6.1 min (bands at 213 k-points) on 16 vCPUs (Intel Xeon), summing to 17 min.", "Together these used 110 vCPU-hours."]}}